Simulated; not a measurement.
{"formula": "Sc2IrPt", "space_group": "P4/mmm", "property": "surface energy and work function", "of": {"face": "(1 0 0)", "termination": "half a plane of Sc, with IrPt at 1.60 Å beneath it as cut"}, "method": {"name": "r²SCAN on a slab", "program": "dft", "known_error": "In our r²SCAN tests, work functions were 0.2 eV too low on average and up to 0.7 (37 faces of 16 crystals), and five elements' mean surface energies within 21% of measurement; compounds' are untested."}, "notes": ["The surface stress is rough: in our test on one face of a metal, it went from 0.8 to 1.9 N/m with the mesh and the thickness.", "The cut leaves half of one plane on each side, and a face that ends in a whole plane can have very different values.", "The slab is bare and stoichiometric. A learned potential (PET-OMat) chose its cut and starting positions, from which r²SCAN relaxed it. A reconstruction may have been missed, and no other thickness was tried.", "The values leave out spin–orbit coupling."], "caution": "The crystal's structure or ground state is in some doubt; see the notes after the results.", "values": {"surface_energy_J_per_m2": 2.13, "work_function_eV": 2.53, "tensile_surface_stress_averaged_over_directions_N_per_m": 3.2, "outer_atoms_move_out_from_slab_middle_A": {"Sc": -0.21}}, "structure": {"cell": {"a": 3.189, "c": 6.737}, "sites": [["Sc", "2g", 0, 0, 0.2456], ["Ir", "1c", 0.5, 0.5, 0], ["Pt", "1d", 0.5, 0.5, 0.5]], "relaxed_in": "r²SCAN", "starting_structure": "a calculated one from the Alexandria database", "slab": {"atoms": 40, "thickness_A": 15.9, "surface_cell": {"a": 6.38, "b": 7.45, "gamma": 64.7}}}, "ground_state": {"method": "r²SCAN", "program": "dft", "energy_above_hull_meV_per_atom": 13, "magnetic_order": "none"}, "notes_on_the_results": {"notes": ["The cut breaks 23.3 Sc–Sc (3.19 to 3.43 Å), 18.6 Sc–Ir (2.80 Å), 18.6 Sc–Pt (2.83 Å), 4.7 Ir–Ir (3.19 Å) and 4.7 Pt–Pt (3.19 Å) bonds per nm², for the two new faces together.", "Another cut of this face gives 2.25 J/m², as the mean of its two sides.", "Another cut of this face gives 1.94 J/m².", "The remaining notes are on the crystal's structure and ground state.", "Learned potentials relaxed some other structures of this formula and put them higher, and DFT didn't calculate them, so one may still be lower."]}, "run_times": {"this_property": ["The learned potential PET-OMat, first guess at the structure, which DFT may not use (4 atoms): 7 s on 4 vCPUs (Intel Xeon).", "The learned potential PET-OMat, screening and relaxations of candidate slabs, 3 runs (at most 112 atoms): from 20 s (1 face) to 1.8 min (14 faces) on 16 vCPUs (AMD EPYC), summing to 2.5 min.", "r²SCAN relaxation in a fixed cell, 5 runs (cell with vacuum): from 12 s (16 atoms, 64 k-points, 6 steps) to 96 s (28 atoms, 48 k-points, 6 steps) on 16 vCPUs, summing to 3.6 min.", "r²SCAN relaxation in a fixed cell (8 atoms, 144 k-points, cell with vacuum, 4 steps): 26 s on 4 vCPUs (Intel Xeon).", "r²SCAN single point, 6 runs: from 8 s (8 atoms, 1,701 k-points) to 1.9 min (40 atoms, 81 k-points, cell with vacuum) on 16 vCPUs, summing to 5.4 min.", "r²SCAN single point, 6 runs: from 12 s (8 atoms, 1,440 k-points) to 41 s (16 atoms, 144 k-points, cell with vacuum) on 4 vCPUs, summing to 2.3 min.", "Together these used 3.3 vCPU-hours.", "These runs were for 6 cuts of its faces together."]}}